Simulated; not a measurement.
{"formula": "Mg4Mn5Te3O18", "space_group": "C2/c", "property": "electric field gradients and quadrupole couplings", "method": {"name": "r²SCAN+U (U = 1.7 eV on Mn)", "program": "dft", "known_error": "In our tests on 74 crystals, none a known magnet or with a U, 83 quadrupole couplings lay typically 10% from the measured ones, but small ones can be far off, and in four salts with nearly degenerate d orbitals Fe's Mössbauer splittings were mostly 1.6 to 3 times too large."}, "notes": ["The gradients are for atoms at rest. Vzz is the tensor's principal value of largest size. A coupling is the size of eQVzz/h, for the isotope's tabulated quadrupole moment Q (Stone, IAEA, INDC(NDS)-0833, 2021). A site's number counts its element's sites in the structure's order.", "Spin–orbit coupling is left out, which can move the gradients at and beside Te. In our tests it moved some heavy elements' by next to nothing, and Bi's in Bi₂Se₃ by over half.", "The gradients are those of the magnetic state, whose order, uneven filling of the orbitals or slight distortion can give a site a gradient or an asymmetry that the structure's symmetry forbids. Where it makes a site's atoms differ, the largest is given. An NQR line leaves out the hyperfine field of that order, which would split it.", "The remaining notes are on the crystal's structure and ground state.", "In our tests on oxides of divalent Mn or Ni, the gap in r²SCAN with a U was mostly too narrow, by up to 1.8 eV.", "r²SCAN+U can choose the wrong magnetic order, or give one to a crystal that really has none."], "caution": "Some of these results are doubtful; see the notes after them.", "structure": {"cell": {"a": 15.186, "b": 8.923, "c": 10.546, "beta": 92.18}, "sites": [["Mg", "8f", 0.0262, 0.3496, 0.0526], ["Mg", "8f", 0.2038, 0.143, 0.9269], ["Mn", "4e", 0, 0.801, 0.25], ["Mn", "8f", 0.1409, 0.14, 0.2533], ["Mn", "8f", 0.1605, 0.2656, 0.5581], ["Te", "4a", 0, 0, 0], ["Te", "8f", 0.1631, 0.4994, 0.8063], ["O", "8f", 0.0651, 0.1619, 0.4244], ["O", "8f", 0.0723, 0.0281, 0.6509], ["O", "8f", 0.0754, 0.1602, 0.9435], ["O", "8f", 0.0758, 0.4945, 0.4344], ["O", "8f", 0.1033, 0.3418, 0.7162], ["O", "8f", 0.1043, 0.3515, 0.2022], ["O", "8f", 0.2223, 0.3383, 0.3934], ["O", "8f", 0.2366, 0.3547, 0.9016], ["O", "8f", 0.2537, 0.4877, 0.6806]], "relaxed_in": "r²SCAN+U (U = 1.7 eV on Mn)", "starting_structure": "a calculated one from the Materials Project"}, "values": {"sites": {"Mg1": {"Vzz_1e21_V_per_m2": -0.55, "asymmetry": 0.78, "isotope": "25Mg", "quadrupole_coupling_size_MHz": 2.64, "highest_NQR_line_MHz": 0.723}, "Mg2": {"Vzz_1e21_V_per_m2": -1.72, "asymmetry": 0.73, "isotope": "25Mg", "quadrupole_coupling_size_MHz": 8.27, "highest_NQR_line_MHz": 2.29}, "Mn1": {"Vzz_1e21_V_per_m2": 5.44, "asymmetry": 0.31, "Vzz_axis": "at 90° to its shortest bond (to O)", "isotope": "55Mn", "quadrupole_coupling_size_MHz": 43.4, "highest_NQR_line_MHz": 12.8}, "Mn2": {"Vzz_1e21_V_per_m2": -6.44, "asymmetry": 0.46, "Vzz_axis": "at 16° to its shortest bond (to O)", "isotope": "55Mn", "quadrupole_coupling_size_MHz": 51.3, "highest_NQR_line_MHz": 14.8}, "Mn3": {"Vzz_1e21_V_per_m2": 6.16, "asymmetry": 0.96, "Vzz_axis": "at 81° to its shortest bond (to O)", "isotope": "55Mn", "quadrupole_coupling_size_MHz": 49.2, "highest_NQR_line_MHz": 13.1}, "Te1": {"Vzz_1e21_V_per_m2": -5.19, "asymmetry": 0.74}, "Te2": {"Vzz_1e21_V_per_m2": -3.25, "asymmetry": 0.65}, "O1": {"Vzz_1e21_V_per_m2": 9.1, "asymmetry": 0.23, "isotope": "17O", "quadrupole_coupling_size_MHz": 5.63, "highest_NQR_line_MHz": 1.67}, "O2": {"Vzz_1e21_V_per_m2": 10.5, "asymmetry": 0.35, "isotope": "17O", "quadrupole_coupling_size_MHz": 6.52, "highest_NQR_line_MHz": 1.91}, "O3": {"Vzz_1e21_V_per_m2": 8.68, "asymmetry": 0.1, "isotope": "17O", "quadrupole_coupling_size_MHz": 5.37, "highest_NQR_line_MHz": 1.61}, "O4": {"Vzz_1e21_V_per_m2": 11.5, "asymmetry": 0.17, "isotope": "17O", "quadrupole_coupling_size_MHz": 7.09, "highest_NQR_line_MHz": 2.11}, "O5": {"Vzz_1e21_V_per_m2": 11.9, "asymmetry": 0.33, "isotope": "17O", "quadrupole_coupling_size_MHz": 7.36, "highest_NQR_line_MHz": 2.16}, "O6": {"Vzz_1e21_V_per_m2": 11.3, "asymmetry": 0.28, "isotope": "17O", "quadrupole_coupling_size_MHz": 7.01, "highest_NQR_line_MHz": 2.07}, "O7": {"Vzz_1e21_V_per_m2": 11.2, "asymmetry": 0.17, "isotope": "17O", "quadrupole_coupling_size_MHz": 6.92, "highest_NQR_line_MHz": 2.06}, "O8": {"Vzz_1e21_V_per_m2": 10.3, "asymmetry": 0.02, "isotope": "17O", "quadrupole_coupling_size_MHz": 6.35, "highest_NQR_line_MHz": 1.91}, "O9": {"Vzz_1e21_V_per_m2": 10.2, "asymmetry": 0.11, "isotope": "17O", "quadrupole_coupling_size_MHz": 6.34, "highest_NQR_line_MHz": 1.9}}}, "ground_state": {"method": "r²SCAN+U", "program": "dft", "energy_above_hull_meV_per_atom": 44, "magnetic_order": "antiferromagnetic"}, "notes_on_the_results": {"notes": ["By Löwdin's projections, Mn1's d orbitals hold 5.23 electrons, and dxy + dx²−y² − (dxz + dyz)/2 − dz² is +0.02, with z along the axis of Vzz; Mn2's d orbitals hold 5.23 electrons, and dxy + dx²−y² − (dxz + dyz)/2 − dz² is −0.03, with z along the axis of Vzz; Mn3's d orbitals hold 5.23 electrons, and dxy + dx²−y² − (dxz + dyz)/2 − dz² is +0.03, with z along the axis of Vzz. These counts move charge from anions to cations, so they compare only between sites with like neighbours, and to about 0.03 electron. A positive imbalance makes Vzz more positive, but uneven p orbitals, which aren't counted, often outweigh it.", "Where the asymmetry is near 1, Vzz's sign and axis say little."]}, "run_times": {"this_property": ["r²SCAN+U single point with electric field gradients (60 atoms, 60 k-points, spin-polarised): 6.2 min on 16 vCPUs (Intel Xeon).", "r²SCAN+U single point (60 atoms, 60 k-points, spin-polarised): 8.7 min on 16 vCPUs (Intel Xeon).", "Together these used 4.0 vCPU-hours."]}}